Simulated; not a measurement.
{"formula": "CaLaY2Sb4", "space_group": "P2/m", "property": "relaxed structure and formation energy", "method": {"name": "r²SCAN+rVV10", "program": "dft"}, "notes": ["A learned potential took the relaxation's first steps, and DFT finished it. No distortion of lower symmetry was looked for, except any that an order of spins or orbitals brings, so the crystal may be unstable against one.", "The values with spin–orbit coupling rest on a further run, with no atom moved. All the others leave it out.", "The hull is built from a list of measured and predicted phases of these elements, in the same method. Most of those were relaxed by a learned potential and then loosely by DFT, which in a few left the potential's cell as it was.", "In our tests the cohesive energies of 22 transition metals missed by 0.4 eV per atom on average, and a compound carries its elements' errors in proportion.", "The states at the Fermi level are averaged over about 0.1 eV.", "A label such as Y1 counts that element's sites, in the structure's order.", "Our list of phases has no other structure of this formula, so none was compared."], "values": {"formation_energy_eV_per_atom": -1.303, "energy_above_hull_meV_per_atom": 52, "cohesive_energy_eV_per_atom": 4.59, "band_gap_eV": 0.0, "states_at_fermi_level_per_eV_per_atom": 0.4, "unenhanced_sommerfeld_coefficient_mJ_per_K2_per_mol_of_atoms": 0.95, "density_g_per_cm3": 5.55, "volume_Å3_per_atom": 31.55, "magnetic_order": "none", "formation_energy_with_spin_orbit_eV_per_atom": -1.311, "band_gap_with_spin_orbit_eV": 0.0, "states_at_fermi_level_with_spin_orbit_per_eV_per_atom": 0.4, "dimensions_of_bonding": 3, "is_polar": false, "nearest_neighbours_Å": {"Y–Sb": 3.1, "Ca–Sb": 3.21, "La–Sb": 3.22}, "neighbours": {"Ca": "6 Sb at 3.21 Å [octahedron, angles 87 to 93°]", "La": "6 Sb at 3.22 Å [octahedron]", "Y1": "6 Sb at 3.10 Å [octahedron]", "Y2": "6 Sb (4 at 3.11 and 2 at 3.12 Å) [octahedron]", "Sb1": "3 Y (2 at 3.10 and 1 at 3.12 Å), 1 Ca at 3.21 Å and 2 La at 3.22 Å", "Sb2": "3 Y (1 at 3.10 and 2 at 3.11 Å), 2 Ca at 3.21 Å and 1 La at 3.22 Å"}, "lowest_mixture_of_other_formulas": [{"formula": "YSb", "space_group": "Fm-3m", "share_of_atoms": 0.5, "formation_energy_eV_per_atom": -1.405, "structure_is_from": "the Materials Project"}, {"formula": "CaSb", "space_group": "P-62m", "share_of_atoms": 0.25, "formation_energy_eV_per_atom": -1.09, "structure_is_by_analogy": true}, {"formula": "LaSb", "space_group": "Fm-3m", "share_of_atoms": 0.25, "formation_energy_eV_per_atom": -1.52, "structure_is_from": "the Materials Project"}], "energy_above_that_mixture_meV_per_atom": 52}, "structure": {"cell": {"a": 7.671, "b": 4.452, "c": 7.828, "beta": 109.27}, "sites": [["Ca", "1a", 0, 0, 0], ["La", "1e", 0.5, 0.5, 0], ["Y", "1f", 0, 0.5, 0.5], ["Y", "1g", 0.5, 0, 0.5], ["Sb", "2m", 0.2436, 0, 0.7369], ["Sb", "2n", 0.2528, 0.5, 0.2625]], "relaxed_in": "r²SCAN+rVV10", "before_relaxation": {"source": "a calculated one from the Alexandria database", "space_group": "P2/m", "cell": {"a": 7.718, "b": 4.471, "c": 7.856, "beta": 109.17}, "sites": [["Ca", "1a", 0, 0, 0], ["La", "1e", 0.5, 0.5, 0], ["Y", "1f", 0, 0.5, 0.5], ["Y", "1g", 0.5, 0, 0.5], ["Sb", "2m", 0.244, 0, 0.7372], ["Sb", "2n", 0.2529, 0.5, 0.2622]]}}, "notes_on_the_results": {"notes": ["The formation energy is relative to fcc Ca, double hcp La, hcp Y (ferromagnetic in r²SCAN+rVV10, unlike the real metal; the moments lower that metal by about 40 meV per Y atom) and rhombohedral Sb.", "No lower state came from starting with parallel spins."], "on_the_method": {"known_error": "On compounds with a large volume per atom in our tests, it missed measured formation enthalpies by 0.06 eV per atom and volumes by 1.7% on average. Its competing phases and elements may have used any of our builds. Put on one zero, their energies agreed within 0.13 meV per atom in nine of ten, but about one magnetic run in fifty ended in another state."}}, "run_times": {"relaxation_and_ground_state": ["The learned potential PET-MAD, first guess at the structure, which DFT may not use (8 atoms): 9 s on 4 vCPUs (Intel Xeon).", "r²SCAN+rVV10 single point, 2 runs (8 atoms): 6 s (120 k-points, light settings) and 14 s (36 k-points, spin-polarised) on 4 vCPUs (AMD EPYC).", "r²SCAN+rVV10 single point, 3 runs (8 atoms): from 7 s (120 k-points, spin-polarised, light settings) to 16 s (336 k-points) on 16 vCPUs, summing to 31 s.", "r²SCAN+rVV10 relaxation (8 atoms, 144 k-points, 4 steps): 13 s on 16 vCPUs (AMD EPYC).", "r²SCAN+rVV10 single point with band energies (8 atoms, 200 k-points, bands at 265 k-points): 14 s on 16 vCPUs (AMD EPYC).", "r²SCAN+rVV10 single point with density of states (8 atoms, 80 k-points, 640-point k-mesh for the density of states): 9 s on 16 vCPUs (AMD EPYC).", "r²SCAN+rVV10+SOC single point with density of states (8 atoms, 80 k-points, 640-point k-mesh for the density of states): 37 s on 16 vCPUs (AMD EPYC).", "Together these used 30 vCPU-minutes."]}}